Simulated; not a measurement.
{"formula": "Fe2Co3", "space_group": "C2/m", "property": "Bader charges", "method": {"name": "r²SCAN, with Bader's analysis of the density", "program": "our DFT code", "known_error": "In our tests on over 100 crystals, our DFT code's and VASP's mean charges of an element differed by 0.01 e in the median, and by about 0.3 e at most, in perchlorates, where our DFT code's match a calculation with all the electrons."}, "notes": ["A Bader charge is not an oxidation state: in a salt it's usually smaller, and in an alloy it also counts how the atoms share the space.", "Our own script averages the atoms' charges, and gives any maximum of the density on a bond between two like atoms of a non-metal or metalloid to those atoms.", "Electrons between the atoms, as in an electride, count as an atom's unless the density has a maximum there.", "The remaining notes are on the crystal's structure and ground state.", "r²SCAN puts the magnetic metals Cr, Fe and Co too low in energy beside many of their compounds, so one that has been made can seem unstable, most of all where that element is among its competing phases.", "r²SCAN can give a metal moments that are too large, or that the real one lacks, and can choose the wrong order."], "caution": "The crystal's structure or ground state is in some doubt; see the notes after the results.", "structure": {"cell": {"a": 11.669, "b": 3.987, "c": 2.453, "beta": 98.22}, "sites": [["Fe", "4i", 0.398, 0, 0.6015], ["Co", "2a", 0, 0, 0], ["Co", "4i", 0.199, 0, 0.7912]], "relaxed_in": "r²SCAN", "starting_structure": "a calculated one from the Alexandria database"}, "values": {"mean_charges_e": {"Fe": 0.16, "Co": -0.11}, "mean_basin_volumes_Å3": {"Fe": 11.0, "Co": 11.5}}, "ground_state": {"method": "r²SCAN", "program": "our DFT code", "energy_above_hull_meV_per_atom": 66, "magnetic_order": "ferromagnetic"}, "notes_on_the_results": {"notes": ["The remaining notes are on the crystal's structure and ground state.", "Another structure of this formula, one from Alexandria in space group I4/mmm, lies 66 meV per atom below the crystal."]}, "run_times": {"this_property": ["Our DFT code, r²SCAN single point with Bader charges (5 atoms, 1,600 k-points, spin-polarised): 27 s on 16 vCPUs (AMD EPYC)."]}}